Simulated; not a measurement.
{"material": "amorphous SiO₂/largely crystalline HfO₂ with an oxide layer of Al, at 10.9×10¹⁴ cations/cm²", "family": "thinner and thicker dipole layers between amorphous silica and largely crystalline hafnia", "design": {"dopant": "Al", "codopant": null, "share": 50, "cations": 12}, "added_cations_1e14_per_cm2": {"Al": 10.88}, "method": "Learned potentials made this structure. NEP89 quenched the two films, and PET-MAD relaxed them, and then, with every mass set to 25 u, melted the middle of the stack at 5000 K, held it at 3200 K for 4.5 ps, cooled it to 1400 K in 9 ps and then to 100 K, and relaxed it. r²SCAN at 500 eV (PAW, Γ point, dipole correction) then relaxed it for up to 12 steps, towards 0.12 eV/Å. Atoms tagged 0 stayed where the potentials put them, and those tagged 2 moved as one body. The undoped stacks' and crystalline oxides' values were calculated beforehand in the DFT code, with the same PAW files. A threshold shift is the vacuum step of a blank, which is the same stack with a layer of HfO₂, less this stack's. The blank's layer has as many cations as this one. What HSE06 adds to the blank is taken from a blank with eight. No cell was tested for whether bonds still join the silica to the hafnia.", "check_against_measurements": "At this dose the method failed its check. With La, Al and Y, mean shifts from the blank were 0.37 V off, where predicting no shift gives 0.29, though the three came out in the measured order. From the stack with no layer, which wasn't the check's zero, they were 0.20 V off. The measured values were interpolated or scaled from other doses, and the other elements and quantities are unchecked at this one. Measured with Al alone, in other stacks: +40 mV for each 10¹⁴/cm² (Suarez-Segovia et al., IEEE Electron Device Letters), and +0.12 V for 0.56 nm of its oxide (Zheng et al., IEEE Transactions on Electron Devices, 2022).", "limits": "There is no silicon channel, gate metal or fixed charge, and the layer was put at the interface by hand. The potentials have no explicit long-range electrostatics. PET-MAD's energies favour large dipoles more than r²SCAN's do, so it probably exaggerates differences between layers. The slab's free faces can set its gap. The melt's height is fixed by an assumed volume for each oxide, which the added thickness mostly repeats.", "note": "This is one small glass. Its step scatters from glass to glass by 0.6 to 1.2 V, depending on the layer, so only the mean of many is a prediction. A state's shares are as the DFT code divides it among the atoms, and another division would give other shares.", "zero_of_the_shifts": "The blank only adds HfO₂ to HfO₂, which should shift nothing, yet its vacuum step lies 0.41 ± 0.05 V from that of the stack with no layer, for an unknown cause. So the zero of these shifts is unsure by about that much, and those from the blank were mostly more negative than the measured ones.", "threshold_shift_of_all_cells_V": {"mean": 0.295, "standard_error": 0.088, "cells": 125, "mean_from_the_stack_with_no_layer": 0.718}, "r2SCAN": {"vacuum_step_hafnia_less_silica_eV": -3.356, "slab_gap_eV": 3.218, "highest_filled_state_shares": {"O": 0.96, "Si": 0.03, "Hf": 0.0, "Al": 0.02}, "lowest_empty_state_shares": {"O": 0.4, "Si": 0.0, "Hf": 0.6, "Al": 0.0}, "threshold_shift_V": 0.564, "largest_force_left_eV_per_angstrom": 0.112, "dopants": {"Al": {"effective_coordination_number": 3.99, "oxygen_bond_angstrom": 1.776, "share_of_its_oxygens_on_Si": 0.48, "share_of_its_oxygens_on_Hf": 0.35}}, "Si_O_Si_bridges": 40, "oxygens_on_one_Si": 16, "O_O_bonds": 0}, "structure_from_the_learned_potentials": {"cell_angstrom": [10.5, 10.5, 29.0], "elements": "O O O O O O Si O O O O Si O Si O O O O O O Si Si O O O Si O O Si Si O O Si O O O Si Si O O O Si O Si O Si O O O O O Si Si Si O O Si Si O Si O Si O Si O O O Si O O O Si O Hf Hf O O Hf O Hf Hf O O Hf O O Hf O O O O O Hf Hf Hf O O O O O O Hf O Hf O O O Hf O Hf O Hf Hf Hf O O Hf O O O O O O Hf O O O O O O O O Hf O O O Hf Hf O O Hf Hf O O O Al O Al Al Al Al O Al O O O O O O O Al O Al O Al Al O O O O O Al Al O", "tags": "011100101001001010101011100101000010110010110100011001110010010011011101122211221122222221111111222122221222111221111121211112221121122121222111111111111111111111111111111111", "positions_angstrom": [[5.513, 0.102, 5.411], [9.364, 0.717, 9.625], [6.438, 8.914, 13.812], [5.786, 6.994, 10.554], [1.048, 9.253, 6.175], [4.401, 6.578, 8.3], [4.37, 3.593, 9.564], [0.268, 1.223, 5.37], [5.688, 2.69, 13.014], [9.171, 1.807, 7.356], [7.974, 6.078, 5.242], [4.476, 1.681, 13.52], [6.774, 4.021, 6.22], [9.333, 6.546, 7.984], [7.335, 4.095, 11.229], [2.059, 8.61, 8.488], [7.61, 1.599, 11.547], [5.366, 3.629, 8.302], [9.415, 6.692, 9.568], [2.837, 3.448, 8.862], [4.991, 7.714, 9.29], [8.251, 4.642, 6.021], [4.329, 4.886, 10.544], [0.082, 0.762, 15.598], [3.157, 2.67, 13.953], [6.03, 10.327, 8.425], [4.247, 4.987, 6.257], [6.639, 0.121, 9.846], [10.263, 1.562, 8.509], [2.189, 8.574, 10.095], [8.074, 7.434, 7.429], [4.642, 2.486, 6.003], [9.298, 1.867, 5.736], [9.106, 3.44, 5.299], [8.365, 9.567, 11.46], [2.879, 0.58, 5.91], [6.482, 2.762, 11.505], [3.307, 6.235, 14.037], [4.71, 0.629, 7.885], [7.489, 8.835, 5.315], [3.832, 0.682, 12.436], [4.408, 0.924, 6.295], [1.772, 6.064, 14.421], [2.318, 10.476, 12.315], [7.22, 0.104, 7.372], [4.953, 5.968, 11.565], [5.75, 8.758, 8.188], [9.016, 5.047, 7.41], [2.831, 7.26, 6.354], [1.938, 3.327, 11.351], [2.0, 10.014, 10.796], [1.318, 0.357, 6.291], [1.547, 7.996, 7.081], [1.541, 3.698, 9.848], [3.645, 6.434, 12.473], [1.12, 5.247, 9.731], [7.268, 7.373, 5.996], [4.265, 6.544, 6.678], [7.565, 10.41, 18.338], [5.257, 3.793, 6.689], [1.049, 0.831, 7.828], [9.134, 0.134, 15.313], [5.643, 7.14, 6.035], [7.098, 10.354, 5.76], [5.194, 2.52, 10.508], [3.794, 8.326, 10.202], [0.276, 7.023, 7.364], [8.088, 0.37, 10.589], [5.948, 5.522, 12.754], [0.291, 2.861, 9.266], [8.124, 0.929, 5.098], [0.147, 6.242, 10.56], [9.258, 2.281, 19.946], [0.581, 2.124, 23.471], [0.582, 7.379, 23.469], [5.834, 3.277, 23.893], [2.572, 2.259, 19.599], [5.921, 3.87, 18.187], [9.335, 8.528, 23.894], [9.332, 9.964, 22.366], [0.664, 1.077, 19.75], [9.37, 10.284, 20.228], [2.327, 8.526, 23.896], [7.581, 7.38, 23.474], [7.581, 0.875, 21.885], [4.081, 0.874, 21.883], [2.332, 4.713, 22.373], [5.832, 8.528, 23.902], [9.332, 6.086, 23.843], [5.894, 5.002, 20.157], [5.68, 2.345, 19.541], [5.473, 8.83, 16.555], [5.955, 9.098, 18.388], [0.326, 4.791, 15.261], [7.491, 1.29, 19.762], [5.517, 7.494, 19.58], [7.585, 3.601, 22.078], [4.082, 6.126, 21.888], [0.585, 6.117, 21.89], [9.334, 3.806, 16.369], [0.583, 3.592, 22.08], [4.081, 7.377, 23.474], [5.829, 0.837, 23.84], [2.331, 9.962, 22.364], [6.305, 3.726, 15.981], [0.582, 8.841, 22.071], [2.334, 6.084, 23.844], [5.833, 4.717, 22.368], [2.396, 7.316, 19.409], [4.041, 0.935, 19.836], [7.653, 2.556, 17.922], [5.831, 9.965, 22.37], [9.335, 4.715, 22.372], [7.558, 6.368, 19.728], [2.298, 4.851, 20.214], [9.65, 7.547, 19.653], [2.214, 3.773, 18.308], [5.831, 10.272, 20.266], [2.33, 3.274, 23.901], [9.59, 6.603, 15.366], [4.082, 3.6, 22.083], [1.113, 8.604, 15.794], [4.087, 4.879, 18.209], [4.007, 6.209, 19.789], [7.618, 7.866, 18.337], [9.331, 0.834, 23.838], [4.083, 8.848, 22.085], [0.581, 0.867, 21.886], [4.548, 0.186, 18.05], [8.012, 1.244, 15.33], [7.581, 6.127, 21.89], [3.836, 2.562, 16.918], [9.196, 9.166, 18.548], [9.332, 3.276, 23.898], [5.83, 6.086, 23.842], [2.339, 10.341, 20.274], [7.582, 2.131, 23.467], [0.723, 6.343, 19.817], [7.581, 8.848, 22.083], [2.33, 0.832, 23.836], [4.081, 2.127, 23.469], [9.378, 3.762, 18.502], [0.553, 2.531, 18.262], [0.551, 5.121, 18.224], [1.126, 7.548, 10.792], [10.01, 8.269, 15.25], [7.946, 4.652, 13.996], [1.547, 2.695, 12.891], [1.112, 10.27, 16.558], [4.193, 0.832, 16.451], [7.888, 8.788, 12.898], [9.278, 5.032, 20.205], [8.174, 5.278, 12.217], [2.325, 9.198, 13.29], [3.872, 7.601, 14.844], [0.422, 3.581, 13.852], [1.218, 1.025, 12.785], [9.132, 9.326, 16.451], [0.535, 10.201, 18.211], [1.926, 4.087, 16.259], [3.392, 3.55, 15.484], [9.888, 5.505, 11.766], [5.673, 8.028, 15.046], [8.214, 7.042, 12.971], [7.865, 2.824, 16.068], [6.07, 4.79, 14.436], [6.479, 6.445, 15.261], [7.574, 5.063, 18.237], [4.948, 1.042, 14.913], [9.215, 9.444, 14.101], [2.788, 10.352, 16.022], [2.646, 8.908, 14.92], [8.068, 6.316, 14.561], [4.206, 4.975, 14.74]]}, "structure_after_r2SCAN": {"cell_angstrom": [10.5, 10.5, 29.0], "elements": "O O O O O O Si O O O O Si O Si O O O O O O Si Si O O O Si O O Si Si O O Si O O O Si Si O O O Si O Si O Si O O O O O Si Si Si O O Si Si O Si O Si O Si O O O Si O O O Si O Hf Hf O O Hf O Hf Hf O O Hf O O Hf O O O O O Hf Hf Hf O O O O O O Hf O Hf O O O Hf O Hf O Hf Hf Hf O O Hf O O O O O O Hf O O O O O O O O Hf O O O Hf Hf O O Hf Hf O O O Al O Al Al Al Al O Al O O O O O O O Al O Al O Al Al O O O O O Al Al O", "tags": "011100101001001010101011100101000010110010110100011001110010010011011101122211221122222221111111222122221222111221111121211112221121122121222111111111111111111111111111111111", "positions_angstrom": [[5.513, 0.102, 5.411], [9.374, 0.726, 9.613], [6.618, 9.102, 13.886], [5.887, 7.022, 10.47], [1.048, 9.253, 6.175], [4.401, 6.578, 8.3], [4.372, 3.608, 9.556], [0.268, 1.223, 5.37], [5.765, 2.85, 12.957], [9.171, 1.807, 7.356], [7.974, 6.078, 5.242], [4.571, 1.828, 13.448], [6.774, 4.021, 6.22], [9.333, 6.546, 7.984], [7.42, 4.161, 11.179], [2.059, 8.61, 8.488], [7.643, 1.649, 11.518], [5.366, 3.629, 8.302], [9.421, 6.714, 9.574], [2.837, 3.448, 8.862], [5.012, 7.721, 9.256], [8.251, 4.642, 6.021], [4.389, 4.907, 10.553], [0.302, 1.02, 15.439], [3.234, 2.8, 13.873], [6.03, 10.327, 8.425], [4.247, 4.987, 6.257], [6.632, 0.143, 9.848], [10.263, 1.562, 8.509], [2.231, 8.593, 10.083], [8.074, 7.434, 7.429], [4.642, 2.486, 6.003], [9.298, 1.867, 5.736], [9.106, 3.44, 5.299], [8.408, 9.619, 11.412], [2.879, 0.58, 5.91], [6.549, 2.841, 11.443], [3.46, 6.436, 13.947], [4.71, 0.629, 7.885], [7.489, 8.835, 5.315], [3.932, 0.786, 12.404], [4.408, 0.924, 6.295], [1.908, 6.324, 14.274], [2.427, 10.554, 12.269], [7.22, 0.104, 7.372], [5.08, 6.019, 11.49], [5.75, 8.758, 8.188], [9.016, 5.047, 7.41], [2.831, 7.26, 6.354], [1.974, 3.397, 11.312], [2.093, 10.052, 10.772], [1.318, 0.357, 6.291], [1.547, 7.996, 7.081], [1.533, 3.727, 9.814], [3.832, 6.59, 12.405], [1.118, 5.28, 9.704], [7.268, 7.373, 5.996], [4.265, 6.544, 6.678], [7.789, 10.794, 18.221], [5.257, 3.793, 6.689], [1.049, 0.831, 7.828], [9.337, 0.418, 15.175], [5.643, 7.14, 6.035], [7.098, 10.354, 5.76], [5.236, 2.555, 10.498], [3.829, 8.311, 10.198], [0.276, 7.023, 7.364], [8.088, 0.411, 10.551], [6.122, 5.632, 12.68], [0.287, 2.871, 9.266], [8.124, 0.929, 5.098], [0.173, 6.288, 10.547], [9.498, 2.698, 19.853], [0.832, 2.582, 23.359], [0.833, 7.837, 23.357], [6.085, 3.735, 23.78], [2.808, 2.675, 19.505], [6.188, 4.259, 18.073], [9.586, 8.987, 23.782], [9.583, 10.422, 22.253], [0.911, 1.483, 19.63], [9.595, 10.707, 20.123], [2.577, 8.985, 23.783], [7.832, 7.838, 23.362], [7.832, 1.333, 21.772], [4.332, 1.333, 21.77], [2.583, 5.171, 22.26], [6.083, 8.986, 23.79], [9.583, 6.544, 23.73], [6.148, 5.418, 20.062], [5.911, 2.75, 19.423], [5.574, 8.979, 16.572], [6.178, 9.467, 18.313], [0.477, 5.064, 15.077], [7.736, 1.684, 19.631], [5.747, 7.904, 19.531], [7.836, 4.059, 21.966], [4.332, 6.584, 21.775], [0.836, 6.576, 21.778], [9.532, 4.144, 16.291], [0.834, 4.05, 21.968], [4.332, 7.835, 23.362], [6.08, 1.295, 23.727], [2.581, 10.42, 22.252], [6.458, 3.954, 15.946], [0.832, 9.3, 21.959], [2.585, 6.543, 23.732], [6.084, 5.176, 22.256], [2.668, 7.709, 19.261], [4.285, 1.362, 19.718], [7.905, 2.925, 17.834], [6.082, 10.423, 22.258], [9.586, 5.173, 22.259], [7.815, 6.754, 19.626], [2.558, 5.272, 20.115], [9.944, 7.964, 19.523], [2.448, 4.152, 18.169], [6.078, 10.702, 20.17], [2.58, 3.732, 23.788], [9.717, 6.865, 15.285], [4.333, 4.058, 21.971], [1.257, 8.822, 15.774], [4.341, 5.221, 18.093], [4.258, 6.589, 19.657], [7.855, 8.261, 18.285], [9.581, 1.292, 23.726], [4.333, 9.306, 21.973], [0.832, 1.326, 21.774], [4.782, 0.546, 17.958], [8.238, 1.556, 15.236], [7.831, 6.585, 21.778], [3.852, 2.81, 16.796], [9.427, 9.572, 18.454], [9.583, 3.734, 23.785], [6.081, 6.544, 23.73], [2.585, 10.762, 20.167], [7.833, 2.589, 23.355], [0.997, 6.755, 19.687], [7.832, 9.307, 21.971], [2.581, 1.29, 23.724], [4.332, 2.585, 23.356], [9.626, 4.152, 18.4], [0.791, 2.917, 18.159], [0.795, 5.499, 18.135], [1.164, 7.581, 10.802], [10.159, 8.525, 15.176], [8.063, 4.807, 14.003], [1.622, 2.761, 12.843], [1.285, 10.531, 16.444], [4.31, 1.105, 16.367], [8.001, 8.927, 12.888], [9.519, 5.458, 20.102], [8.193, 5.395, 12.172], [2.461, 9.299, 13.274], [4.029, 7.762, 14.806], [0.567, 3.7, 13.825], [1.315, 1.091, 12.742], [9.342, 9.654, 16.366], [0.75, 10.604, 18.105], [2.061, 4.439, 16.142], [3.446, 3.753, 15.343], [9.929, 5.579, 11.785], [5.807, 8.196, 15.061], [8.295, 7.183, 12.933], [8.084, 3.147, 15.947], [6.184, 4.962, 14.379], [6.594, 6.605, 15.225], [7.821, 5.457, 18.126], [5.091, 1.249, 14.851], [9.368, 9.678, 14.013], [2.973, 10.532, 15.967], [2.802, 9.064, 14.906], [8.189, 6.5, 14.528], [4.323, 5.146, 14.641]]}, "run_times": ["melt and quench of 2 cells with the learned potential PET-MAD, 64 runs (174 atoms): 3,056 to 6,190 s each on 4 vCPUs (AMD EPYC).", "r²SCAN relaxation, 128 runs (174 atoms): 103 to 1,002 s each on 16 vCPUs (AMD EPYC, Intel Xeon).", "HSE06 single point, 4 runs (174 atoms): 357 to 930 s each on 16 vCPUs (AMD EPYC, Intel Xeon)."]}